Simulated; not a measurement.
{"formula": "BaMgVF6", "space_group": "P-31c", "property": "band gap", "method": {"name": "HSE06, without phonons or spin–orbit coupling", "program": "dft", "known_error": "In our tests on 44 magnetic insulators of 3d metals, HSE06 missed the measured gap, mostly an edge of absorption, by 0.7 eV on average, and was usually too wide."}, "notes": ["The least direct gap is taken within one spin.", "HSE06's band edges were sought on its k-mesh, at points where the ground state's bands lie at or near their edges, and where its own levels pointed to a narrower gap. So a place that symmetry doesn't fix is usually taken from those bands, and is only rough.", "Excitations within a partly filled d shell can absorb light far below this gap.", "Coordinates of k are in the reciprocal axes of the conventional cell.", "The remaining notes are on the crystal's structure and ground state.", "r²SCAN+U can choose the wrong magnetic order, or give one to a crystal that really has none."], "caution": "The crystal's structure or ground state is in some doubt; see the notes after the results.", "values": {"band_gap_eV": 3.39, "gap_type": "indirect, but nearly direct", "valence_top_at": "near k = (0.67, −0.33, 0.08)", "conduction_bottom_at": "Γ", "least_direct_gap_eV": 3.4, "least_direct_gap_at": "Γ", "sizes_of_the_largest_moments_within_atomic_spheres_μB": {"V": 2.28}}, "structure": {"cell": {"a": 5.41, "c": 11.091}, "sites": [["Ba", "2b", 0, 0, 0], ["Mg", "2c", "1/3", "2/3", 0.25], ["V", "2d", "2/3", "1/3", 0.25], ["F", "12i", 0.0132, 0.3782, 0.1498]], "relaxed_in": "r²SCAN+U (U = 1 eV on V)", "starting_structure": "a calculated one from the Alexandria database"}, "ground_state": {"method": "r²SCAN+U", "program": "dft", "energy_above_hull_meV_per_atom": 30, "band_gap_eV": 2.41, "magnetic_order": "ferromagnetic", "kind_of_order_is_decided_in_this_method": false}, "notes_on_the_results": {"notes": ["Both edges belong to the majority spin.", "The remaining notes are on the crystal's structure and ground state.", "The magnetic order is undecided, since the lowest states are too close to rank with confidence.", "The gap depends on the order: in r²SCAN+U and on the same k-points, another state, with opposed spins and no net moment, has a gap that is 0.10 eV wider."]}, "run_times": {"this_property": ["HSE06 single point with band energies (18 atoms, 32 k-points, bands at 1 k-point, spin-polarised): 44 s on 16 vCPUs (AMD EPYC)."]}}